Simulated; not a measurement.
{"formula": "MgPdCuAg", "space_group": "F-43m", "property": "Bader charges", "method": {"name": "r²SCAN, with Bader's analysis of the density", "program": "our DFT code", "known_error": "In our tests on over 100 crystals, our DFT code's and VASP's mean charges of an element differed by 0.01 e in the median, and by about 0.3 e at most, in perchlorates, where our DFT code's match a calculation with all the electrons."}, "notes": ["A Bader charge is not an oxidation state: in a salt it's usually smaller, and in an alloy it also counts how the atoms share the space.", "Our own script averages the atoms' charges, and gives any maximum of the density on a bond between two like atoms of a non-metal or metalloid to those atoms.", "Electrons between the atoms, as in an electride, count as an atom's unless the density has a maximum there."], "structure": {"cell": {"a": 6.218}, "sites": [["Mg", "4a", 0, 0, 0], ["Pd", "4c", 0.25, 0.25, 0.25], ["Cu", "4b", 0.5, 0.5, 0.5], ["Ag", "4d", 0.75, 0.75, 0.75]], "relaxed_in": "r²SCAN", "starting_structure": "a calculated one from the Alexandria database"}, "values": {"mean_charges_e": {"Mg": 1.59, "Pd": -0.99, "Cu": -0.02, "Ag": -0.59}, "mean_basin_volumes_Å3": {"Mg": 5.4, "Pd": 21.4, "Cu": 13.4, "Ag": 19.9}}, "ground_state": {"method": "r²SCAN", "program": "our DFT code", "energy_above_hull_meV_per_atom": 107, "magnetic_order": "none"}, "run_times": {"this_property": ["Our DFT code, r²SCAN single point with Bader charges (4 atoms, 15×15×15 k-mesh): 17 s on 4 vCPUs (Intel Xeon)."]}}